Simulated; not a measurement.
{"formula": "Ga3SiCN3", "space_group": "Pm", "property": "elastic stiffness", "method": {"name": "r²SCAN, from the stresses under strains of about 1% with the atoms relaxed, at 0 K", "program": "dft", "known_error": "In our tests of r²SCAN on semiconductors and insulators without moments, the bulk modulus was typically 6% from the measured one (167 crystals), and the shear modulus 4%, mostly too high (57)."}, "notes": ["The constants are the independent ones, in Voigt's notation, with x along a and y in the plane of a and b.", "The first three moduli are a polycrystal's, as Hill's means of Reuss's and Voigt's bounds, and they give the sound speeds and the Debye temperature. The hydrostatic bulk modulus is a single crystal's, in the limit of zero pressure. The minimum conductivity is Cahill's estimate of what vibrations alone would carry in the same solid fully disordered, at high temperature, and isn't the crystal's.", "An elastically stable crystal can still have unstable vibrations.", "The remaining notes are on the crystal's structure and ground state.", "The gap in r²SCAN is typically 20 to 30% too narrow, by our tests."], "structure": {"cell": {"a": 5.141, "b": 3.145, "c": 5.457, "beta": 90.33}, "sites": [["Ga", "1a", 0, 0, 0], ["Ga", "1a", 0.4956, 0, 0.6673], ["Ga", "1b", 0.4999, 0.5, 0.1746], ["Si", "1b", 0.9971, 0.5, 0.5007], ["C", "1a", 0.8829, 0, 0.6503], ["N", "1a", 0.3805, 0, 0.0061], ["N", "1b", 0.3446, 0.5, 0.5006], ["N", "1b", 0.8839, 0.5, 0.1908]], "relaxed_in": "r²SCAN", "starting_structure": "a calculated one from the Open Quantum Materials Database"}, "values": {"bulk_modulus_GPa": 205, "shear_modulus_GPa": 133, "young_modulus_GPa": 328, "poisson_ratio": 0.23, "elastically_stable": true, "elastic_constants_GPa": {"C11": 451, "C12": 82.2, "C13": 88.1, "C22": 402, "C23": 125, "C33": 398, "C44": 132, "C55": 113, "C66": 112, "C15": 2.6, "C25": 1.9, "C35": -2.9, "C46": 3.1}, "density_g_per_cm3": 5.48, "hydrostatic_bulk_modulus_GPa": 205, "bulk_modulus_bounds_GPa": [205, 205], "shear_modulus_bounds_GPa": [131, 135], "universal_anisotropy_index": 0.16, "bulk_over_shear_modulus": 1.54, "young_moduli_along_x_y_z_GPa": [423, 356, 351], "linear_compressibilities_along_x_y_z_per_TPa": [1.6, 1.65, 1.64], "longitudinal_sound_speed_km_per_s": 8.34, "transverse_sound_speed_km_per_s": 4.92, "mean_sound_speed_km_per_s": 5.45, "debye_temperature_K": 730, "minimum_lattice_thermal_conductivity_W_per_m_K": 2.0}, "ground_state": {"method": "r²SCAN", "program": "dft", "energy_above_hull_meV_per_atom": 52, "magnetic_order": "none"}, "run_times": {"this_property": ["r²SCAN relaxation in a fixed cell for the elastic constants, 8 runs (8 atoms, 216 k-points): from 11 s (4 steps) to 63 s (5 steps) on 4 vCPUs, summing to 3.6 min."]}}